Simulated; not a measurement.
{"formula": "La2Ag2Ti3O10", "space_group": "I4/mmm", "property": "electric field gradients and quadrupole couplings", "method": {"name": "r²SCAN", "program": "dft", "known_error": "In our tests on 74 crystals, 83 quadrupole couplings of various elements lay typically 10% from the measured ones, and within 25% four times in five, though small ones can be far off."}, "notes": ["The gradients are for atoms at rest. Vzz is the tensor's principal value of largest size. A coupling is the size of eQVzz/h, for the isotope's tabulated quadrupole moment Q (Stone, IAEA, INDC(NDS)-0833, 2021). A site's number counts its element's sites in the structure's order.", "The remaining notes are on the crystal's structure and ground state.", "r²SCAN puts Cu's and Ag's filled d levels too high, so such a compound's gap is typically 0.8 to 1.5 eV too narrow, and can close."], "caution": "Some of these results are doubtful; see the notes after them.", "values": {"sites": {"Ag": {"Vzz_1e21_V_per_m2": -4.2, "asymmetry": 0.0}, "La": {"Vzz_1e21_V_per_m2": 2.38, "asymmetry": 0.0, "Vzz_axis": "along c", "isotope": "139La", "quadrupole_coupling_size_MHz": 11.8, "highest_NQR_line_MHz": 2.54}, "Ti1": {"Vzz_1e21_V_per_m2": -0.8, "asymmetry": 0.0, "isotope": "49Ti", "quadrupole_coupling_size_MHz": 4.76, "highest_NQR_line_MHz": 1.02}, "Ti2": {"Vzz_1e21_V_per_m2": -0.72, "asymmetry": 0.0, "isotope": "49Ti", "quadrupole_coupling_size_MHz": 4.32, "highest_NQR_line_MHz": 0.925}, "O1": {"Vzz_1e21_V_per_m2": 0.154, "asymmetry": 0.96, "isotope": "17O", "quadrupole_coupling_size_MHz": 0.096, "highest_NQR_line_MHz": 0.025}, "O2": {"Vzz_1e21_V_per_m2": -0.42, "asymmetry": 0.0, "isotope": "17O", "quadrupole_coupling_size_MHz": 0.258, "highest_NQR_line_MHz": 0.078}, "O3": {"Vzz_1e21_V_per_m2": -1.19, "asymmetry": 0.0, "isotope": "17O", "quadrupole_coupling_size_MHz": 0.735, "highest_NQR_line_MHz": 0.22}, "O4": {"Vzz_1e21_V_per_m2": 1.75, "asymmetry": 0.63, "isotope": "17O", "quadrupole_coupling_size_MHz": 1.08, "highest_NQR_line_MHz": 0.305}}}, "structure": {"cell": {"a": 3.837, "c": 28.823}, "sites": [["Ag", "4e", 0, 0, 0.2869], ["La", "4e", 0, 0, 0.4253], ["Ti", "2a", 0, 0, 0], ["Ti", "4e", 0, 0, 0.1474], ["O", "4c", 0, 0.5, 0], ["O", "4e", 0, 0, 0.067], ["O", "4e", 0, 0, 0.2081], ["O", "8g", 0, 0.5, 0.1322]], "relaxed_in": "r²SCAN", "starting_structure": "a measured one from the Crystallography Open Database"}, "ground_state": {"method": "r²SCAN", "program": "dft", "energy_above_hull_meV_per_atom": 38, "magnetic_order": "none"}, "notes_on_the_results": {"notes": ["Where the asymmetry is near 1, Vzz's sign and axis say little."]}, "run_times": {"this_property": ["r²SCAN single point with electric field gradients (17 atoms, 200 k-points): 14 s on 4 vCPUs (AMD EPYC)."]}}